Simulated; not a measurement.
{"formula": "Mn2Fe", "space_group": "I4/mmm", "property": "optical response and colour of a metal", "method": {"name": "r²SCAN", "program": "dft", "known_error": "In our tests on 21 metals, its reflectance near 633 nm missed the measured one by 4 percentage points in the median, but by 19 to 28 in copper, TiN and AuAl₂, and in an earlier test by 38 in VN."}, "notes": ["The spectrum is that of independent particles, without local fields or spin–orbit coupling. The free electrons' damping isn't calculated, but taken as 0.1 eV. The transitions between bands are smeared by 0.1 eV, and their lifetimes, which would smooth peaks and dips, are left out.", "A reflectance is a flat surface's at normal incidence, and the colour is that of its mirror reflection in daylight. They and ε are means over polarisations. The film is free-standing and has that mean ε, and the sunlight is AM1.5G. The sphere is far smaller than the wavelength, and a value for a range is a mean over photon energy. The dip is the lowest clear local minimum from 390 to 750 nm, and its place is only rough.", "These are the figures of the magnetic order that is given, and can change much with that order. The plasma energy and colour can be far off if the moments are false.", "The lowest plasmon is taken as the first energy at which ε₁ rises through zero with an ε₂ under 2, or under 5 if that zero is sharp. The strongest peak of energy loss can lie far higher. Over 8 eV ε₁ often grazes zero, so the plasmon can be many eV wide, and another zero could have counted. Its energy hasn't been tested against measurement.", "The remaining notes are on the crystal's structure and ground state.", "r²SCAN puts the magnetic metals Cr, Fe and Co too low in energy beside many of their compounds, so one that has been made can seem unstable, most of all where that element is among its competing phases.", "r²SCAN can give a metal moments that are too large, or that the real one lacks, and can choose the wrong order.", "r²SCAN's large moments on Mn made several metals' volumes over 5% too large in our tests."], "caution": "The crystal's structure or ground state is in some doubt; see the notes after the results.", "structure": {"cell": {"a": 2.974, "c": 8.809}, "sites": [["Mn", "4e", 0, 0, 0.3323], ["Fe", "2a", 0, 0, 0]], "relaxed_in": "r²SCAN", "starting_structure": "a calculated one from the Alexandria database"}, "values": {"unscreened_plasma_energy_of_free_electrons_eV": 3.25, "least_unscreened_plasma_energy_over_polarisations_eV": 0.78, "polarisation_of_plasmon_and_onset": "across c", "lowest_plasmon_eV": 15.86, "interband_onset_eV": null, "reflectance_percent": {"450 nm": 54, "550 nm": 58, "633 nm": 59, "650 nm": 59}, "permittivity_at_633_nm": {"ε1": 0.34, "ε2": 29}, "dip_in_reflectance": {"wavelength_nm": 480, "reflectance_percent": 53}, "interband_ε2": {"0.5 eV": 82, "0.75 eV": 51, "1 eV": 31, "1.25 eV": 28, "1.5 eV": 31, "2 eV": 29, "3 eV": 18, "5 eV": 7.7}, "colour_CIELAB": {"L*": 81, "a*": 1, "b*": 3, "C*": 3}, "sunlight_absorbed_by_an_opaque_piece_percent": 39, "daylight_through_a_10_nm_film_percent": 18, "width_of_hyperbolic_range_eV": 0.0, "absorption_of_a_small_sphere_in_water_um2_per_um3": {"400 to 700 nm": 13, "700 to 1350 nm": 4.3}, "mean_interband_ε2_from_800_to_2500_nm": 41}, "ground_state": {"method": "r²SCAN", "program": "dft", "energy_above_hull_meV_per_atom": 50, "magnetic_order": "antiferromagnetic"}, "notes_on_the_results": {"notes": ["The free electrons' plasma energy is 3.25 eV (3.9 across c and 0.8 along c). The plasmon is given for light polarised across c, where the crystal conducts best. That polarisation's ε₁ first rises through zero at 1.74 eV, but with an ε₂ of 22 that is too damped to count as a plasmon. The lowest zero that is sharp, or has little loss, is the plasmon at 15.86 eV.", "For light polarised across c, the ε₂ of the transitions between bands is already over 1 at 0.3 eV, the lowest energy that is looked at, so no onset is given. A clear window, in which it stays under 1 just above the plasmon, is looked for only where the plasmon lies under 5 eV.", "At 633 nm, by axis, ε is −0.42 + 23i across c and 1.9 + 42i along c. Depending on the polarisation, it reflects 56% across c and 64% along c, a contrast of 8 points.", "Between 0.5 and 5 eV, a small sphere of it in water absorbs with its most prominent peak at 3.92 eV, where its cross-section for each volume is 43 μm² per μm³ and ε is −2.8 + 7.9i. By 5 eV that cross-section has risen further, to 68. The sphere's plasmon needs ε₁ near −3.5 and a small ε₂.", "From 0.3 eV, the lowest energy that is looked at, to 1.74 eV, ε₁ is negative for one polarisation and positive for another, and that is the widest of several such stretches. But to count as hyperbolic it has to be larger in size than ε₂ in both, and no such range is 0.05 eV wide. Within that stretch it comes nearest at 0.88 eV, where ε is −33 + 45i across c and 45 + 24i along c.", "The remaining notes are on the crystal's structure and ground state.", "The crystal's relaxation moved far from the starting structure.", "The crystal's relaxation began in space group C2/m with 6 atoms in the primitive cell, and ended within 0.03 Å of the higher symmetry of space group I4/mmm."]}, "run_times": {"this_property": ["r²SCAN single point with independent-particle optics (6 atoms, 1,056 k-points, 56 empty bands, spin-polarised): 54 min on 4 vCPUs (AMD EPYC)."]}}